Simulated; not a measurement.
{"formula": "ScNbB4", "space_group": "Immm", "property": "dilute substitutional solute", "of": {"solute": "Y"}, "method": {"name": "r²SCAN supercell, relaxed in a fixed cell and corrected for its strain", "program": "dft", "known_error": "In pure non-magnetic metals, plain r²SCAN missed 22 measured heats of solution by 0.13 eV on average and up to 0.5, 32 changes of volume by 0.6 Å³ and up to 3.8, with transition metals' the worst, and 18 bindings with a vacancy by 0.07 eV and up to 0.2, and all three heats at saturation were 0.3 to 0.7 eV too high; no compound was checked."}, "notes": ["One atom of Y took the place of one of Sc or Nb or B in a supercell of 96 atoms that repeats every 10.7 Å, and the atoms were relaxed in the fixed cell. Each of three unlike sites was calculated."], "caution": "Some of these results are doubtful; see the notes after them.", "structure": {"cell": {"a": 3.1, "b": 5.367, "c": 6.822}, "sites": [["Sc", "2a", 0, 0, 0], ["Nb", "2c", 0.5, 0.5, 0], ["B", "8l", 0, 0.3347, 0.2512]], "relaxed_in": "r²SCAN", "starting_structure": "a calculated one, made by putting other elements into a structure from the Materials Project or the Crystallography Open Database and relaxing it with the learned potential PET-OMat"}, "values": {"replaces": "Sc", "heat_of_solution_from_its_element_eV": -1.67, "chemical_potential_of_the_replaced_atom_for_that_heat_from_its_element_eV": -3.29, "replaces_at_saturation": "Nb", "heat_of_solution_at_saturation_eV": 0.27, "change_of_volume_Å3_per_solute_atom": 5.8}, "ground_state": {"method": "r²SCAN", "program": "dft", "energy_above_hull_meV_per_atom": 16, "magnetic_order": "none"}, "notes_on_the_results": {"notes": ["Its heat of solution on Sc is −1.67 eV, counted from hcp Y (space group P6_3/mmc, ferromagnetic in r²SCAN, unlike the real metal; the moments lower that metal by about 40 meV per Y atom), so dissolving it gives off heat. That is for the growth of the host that favours the solute most, with a chemical potential, counted from the element at 0 K, of −3.29 eV for Sc, in equilibrium with elemental B and solid Nb₅B₁₂ from our own calculations. The heat would be −1.63 eV on Nb and 11.09 eV on B, in the growth that favours each. So those differences needn't be site preferences. The Y prefers the site of Sc to that of Nb by 0.44 eV where the host is grown poorest in Sc, and the site of Nb to that of Sc by 0.38 eV where it is poorest in Nb or B. At saturation the heat on Nb is 0.27 eV, with chemical potentials, counted from the elements at 0 K, of 0.00 eV for Y and −0.94 eV for Nb, in equilibrium with solid Sc₂NbB₆ from Alexandria and solid YNbB₄ from OQMD. That heat depends on how stable solid Sc₂NbB₆ and solid YNbB₄ really are, for which only a predicted structure was used. The higher the heat at saturation, the less dissolves.", "With the Y on Sc, relaxing moves the nearest atoms: 12 B by 0.04 Å outwards. The Y stays on the site, and as nearest neighbours has 12 B at 2.51 Å. By the cell's stress and the host's bulk modulus, each atom of Y would swell the crystal by 5.8 Å³, or 61% of a mean atom's volume. For the fixed cell's strain, 0.02 eV has been taken off its energy there. For a large misfit, larger cells changed the heats by up to 0.2 eV in our three tests, and may change them by more. This state has no moments, and no run started with one on the solute.", "On Nb the Y would change the volume by +8.3 Å³, and has 12 B at 2.52 Å. On B it would change the volume by +21.4 Å³, ends 0.74 Å off the site, and has 3 B at 2.19 to 2.24 Å, 2 Sc at 2.31 Å and 1 Nb at 2.42 Å.", "No site between the atoms was calculated. Each cell was relaxed again after the Y had been pushed 0.3 Å off its place, so that no symmetry could hold it. That gained no more than 0.02 eV. A lower form may still have been missed. Zero-point motion and the entropy of vibrations are left out.", "The remaining notes are on the crystal's structure and ground state.", "The crystal lies 16 meV per atom above another structure of this formula, one from our own calculations in space group P6/mmm."]}, "run_times": {"this_property": ["Choice of a supercell: 2 s on 16 vCPUs (AMD EPYC).", "r²SCAN single point, 9 runs: from 21 s (6 atoms, 3,072 k-points) to 6.5 min (96 atoms, 192 k-points) on 16 vCPUs (Intel Xeon), summing to 18 min.", "r²SCAN relaxation in a fixed cell, 9 runs (96 atoms, 3×3×3 k-mesh): from 33 s (4 steps) to 2.2 min (5 steps) on 16 vCPUs (Intel Xeon), summing to 11 min.", "Together these used 7.7 vCPU-hours.", "Its runs, timed or not, include those on the perfect crystal, but not any shared ones behind its elements' energies and its competing phases."]}}